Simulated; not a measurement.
{"formula": "MgPd5Sb", "space_group": "P4/mmm", "property": "plasma frequency and Fermi velocity", "method": {"name": "r²SCAN", "program": "The DFT code and BoltzTraP2 26.3.1", "known_error": "In our tests on 28 metals, its plasma frequencies missed the measured ones by 13% in the median and were mostly too high, most of all in the magnets Fe and FeSn, at 1.7 and 2.6 times the measured."}, "notes": ["BoltzTraP2 interpolated the bands from 175 irreducible k-points. The sums over the Fermi surface are at 300 K, without spin–orbit coupling. The plasma frequency is Drude's, unscreened. All electrons are taken to have one mean free path λ, which isn't calculated. Correlations that make electrons heavier are left out."], "structure": {"cell": {"a": 4.017, "c": 7.308}, "sites": [["Mg", "1a", 0, 0, 0], ["Pd", "1c", 0.5, 0.5, 0], ["Pd", "4i", 0, 0.5, 0.2659], ["Sb", "1d", 0.5, 0.5, 0.5]], "relaxed_in": "r²SCAN", "starting_structure": "a calculated one, made by putting other elements into a structure from the Materials Project or the Crystallography Open Database and relaxing it with the learned potential PET-OMat"}, "values": {"plasma_frequency_eV": 4.76, "rms_fermi_velocity_1e5_m_per_s": 7.76, "resistivity_times_mean_free_path_1e-16_ohm_m2": 17.6, "lowest_plasma_frequency_eV": 4.41, "highest_plasma_frequency_eV": 5.4, "resistivity_times_mean_free_path_along_best_axis_1e-16_ohm_m2": 13.6, "resistivity_times_mean_free_path_along_worst_axis_1e-16_ohm_m2": 20.7}, "ground_state": {"method": "r²SCAN", "program": "dft", "energy_above_hull_meV_per_atom": 0, "magnetic_order": "none"}, "notes_on_the_results": {"notes": ["The plasma frequency is 4.41 eV in the ab plane and 5.40 along c, with a root mean square of 4.76. On their own k-mesh, these sums have 0.24 states per eV and atom at the Fermi level.", "The resistivity times λ is 20.7 × 10⁻¹⁶ Ω m² in the ab plane and 13.6 along c, with a harmonic mean of 17.6."]}, "run_times": {"this_property": ["r²SCAN single point with band energies, 2 runs (7 atoms, 384 k-points): 12 s (bands at 75 k-points) and 19 s (bands at 175 k-points) on 4 vCPUs (AMD EPYC).", "r²SCAN single point with band energies (7 atoms, 384 k-points, bands at 320 k-points): 7 s on 16 vCPUs (AMD EPYC).", "BoltzTraP2, band interpolation and Boltzmann transport, 2 runs (7 atoms, 5 bands): 12 s (75 irreducible k-points) and 12 s (175 irreducible k-points) on 4 vCPUs (Intel Xeon).", "Together these used 5.5 vCPU-minutes."]}}